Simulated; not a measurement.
{"series": "Ions by the loss of F from MF2Cl3, in the gas", "what_changes": "the central atom, M", "about": "These values are gathered from the members' own records, and the series may have further members that aren't given here. A pair of members is compared in the methods that have both. The methods disagree on it if two put it in opposite orders, each by more than any stated margin, and it's otherwise too close to tell if one is within that margin. Signs are counted likewise. A percentage is null where the mean size is within the margin. Agreement between methods doesn't show that they're right.", "quantities": [{"quantity": "the threshold at 0 K of dissociative attachment, with the electron on what is lost, in eV", "methods_and_checks": ["A threshold is the least energy that an electron has to bring for the parts at rest, with no barrier or resonance calculated, and a negative one means that the step gives out energy. Single points in PySCF, in a triple-zeta basis with diffuse functions (quadruple zeta for CCSD(T)), on ωB97X-D3(BJ) structures, with a shared spin–orbit shift and, unless the value is vertical, zero-point energy. A member may never have been made. Each ion has the lowest form that any start reached. Other isomers weren't searched for, and may lie lower. Thresholds of attachment aren't checked against measurements."], "members": [{"member": "e⁻ + NbF2Cl3 → NbFCl3 + F⁻", "ωB97M-V": 1.31, "PBE0-D3(BJ)": 1.4, "r²SCAN-D4": 1.71, "B2GP-PLYP-D3(BJ)": 1.44, "CCSD(T)": 1.44}, {"member": "e⁻ + TaF2Cl3 → TaFCl3 + F⁻", "ωB97M-V": 2.17, "PBE0-D3(BJ)": 2.23, "r²SCAN-D4": 2.44, "B2GP-PLYP-D3(BJ)": 2.27, "CCSD(T)": 2.26}, {"member": "e⁻ + MoF2Cl3 → MoFCl3 + F⁻", "ωB97M-V": 0.08, "PBE0-D3(BJ)": 0.21, "r²SCAN-D4": 0.53, "B2GP-PLYP-D3(BJ)": 0.2, "CCSD(T)": 0.18}, {"member": "e⁻ + WF2Cl3 → WFCl3 + F⁻", "ωB97M-V": 1.18, "PBE0-D3(BJ)": 1.28, "r²SCAN-D4": 1.52, "B2GP-PLYP-D3(BJ)": 1.26, "CCSD(T)": 1.22}], "agreement": {"margin": 0.05, "all methods": {"on_each_member's_sign": {"agree": 4, "disagree": 0}, "on_each_pair's_order": {"agree": 6, "disagree": 0}}, "PBE0-D3(BJ) against ωB97M-V": {"on_each_member's_sign": {"agree": 4, "disagree": 0}, "on_each_pair's_order": {"agree": 6, "disagree": 0}, "mean_difference": 0.095, "mean_absolute_difference_as_percent_of_the_mean_size": 8.0, "mean_absolute_difference_in_changes_between_members_as_percent_of_their_mean_size": 3.4}, "r²SCAN-D4 against ωB97M-V": {"on_each_member's_sign": {"agree": 4, "disagree": 0}, "on_each_pair's_order": {"agree": 6, "disagree": 0}, "mean_difference": 0.365, "mean_absolute_difference_as_percent_of_the_mean_size": 30.8, "mean_absolute_difference_in_changes_between_members_as_percent_of_their_mean_size": 9.4}, "B2GP-PLYP-D3(BJ) against ωB97M-V": {"on_each_member's_sign": {"agree": 4, "disagree": 0}, "on_each_pair's_order": {"agree": 6, "disagree": 0}, "mean_difference": 0.108, "mean_absolute_difference_as_percent_of_the_mean_size": 9.1, "mean_absolute_difference_in_changes_between_members_as_percent_of_their_mean_size": 2.7}, "CCSD(T) against ωB97M-V": {"on_each_member's_sign": {"agree": 4, "disagree": 0}, "on_each_pair's_order": {"agree": 6, "disagree": 0}, "mean_difference": 0.09, "mean_absolute_difference_as_percent_of_the_mean_size": 7.6, "mean_absolute_difference_in_changes_between_members_as_percent_of_their_mean_size": 4.4}}}, {"quantity": "the threshold at 0 K of dissociative ionisation, in eV", "methods_and_checks": ["A threshold is the least energy that an electron has to bring for the parts at rest, with no barrier or resonance calculated, and a negative one means that the step gives out energy. Single points in PySCF, in a triple-zeta basis with diffuse functions (quadruple zeta for CCSD(T)), on ωB97X-D3(BJ) structures, with a shared spin–orbit shift and, unless the value is vertical, zero-point energy. A member may never have been made. Each ion has the lowest form that any start reached. Other isomers weren't searched for, and may lie lower. The check that follows covers only the members that are marked as within it. On 16 measured thresholds of dissociative ionisation (of halomethanes, three hydrides and three carbonyls), ωB97M-V is off by a mean of 0.25 eV (2.1%), which passes the limit of 3% that was set beforehand, as do its trends."], "members": [{"member": "e⁻ + NbF2Cl3 → NbFCl3⁺ + F + 2 e⁻", "ωB97M-V": 12.67, "PBE0-D3(BJ)": 12.5, "r²SCAN-D4": 12.68, "B2GP-PLYP-D3(BJ)": 12.55, "CCSD(T)": 12.64}, {"member": "e⁻ + TaF2Cl3 → TaFCl3⁺ + F + 2 e⁻", "ωB97M-V": 12.84, "PBE0-D3(BJ)": 12.67, "r²SCAN-D4": 12.84, "B2GP-PLYP-D3(BJ)": 12.76, "CCSD(T)": 12.82}, {"member": "e⁻ + MoF2Cl3 → MoFCl3⁺ + F + 2 e⁻", "ωB97M-V": 12.52, "PBE0-D3(BJ)": 12.38, "r²SCAN-D4": 12.55, "B2GP-PLYP-D3(BJ)": 12.35, "CCSD(T)": 12.48}, {"member": "e⁻ + WF2Cl3 → WFCl3⁺ + F + 2 e⁻", "ωB97M-V": 12.83, "PBE0-D3(BJ)": 12.67, "r²SCAN-D4": 12.81, "B2GP-PLYP-D3(BJ)": 12.69, "CCSD(T)": 12.78}], "agreement": {"margin": 0.05, "all methods": {"on_each_member's_sign": {"agree": 4, "disagree": 0}, "on_each_pair's_order": {"agree": 5, "disagree": 0, "too_close_to_tell": 1}}, "PBE0-D3(BJ) against ωB97M-V": {"on_each_member's_sign": {"agree": 4, "disagree": 0}, "on_each_pair's_order": {"agree": 5, "disagree": 0, "too_close_to_tell": 1}, "mean_difference": -0.16, "mean_absolute_difference_as_percent_of_the_mean_size": 1.3, "mean_absolute_difference_in_changes_between_members_as_percent_of_their_mean_size": 8.9}, "r²SCAN-D4 against ωB97M-V": {"on_each_member's_sign": {"agree": 4, "disagree": 0}, "on_each_pair's_order": {"agree": 5, "disagree": 0, "too_close_to_tell": 1}, "mean_difference": 0.005, "mean_absolute_difference_as_percent_of_the_mean_size": 0.1, "mean_absolute_difference_in_changes_between_members_as_percent_of_their_mean_size": 14.3}, "B2GP-PLYP-D3(BJ) against ωB97M-V": {"on_each_member's_sign": {"agree": 4, "disagree": 0}, "on_each_pair's_order": {"agree": 5, "disagree": 0, "too_close_to_tell": 1}, "mean_difference": -0.127, "mean_absolute_difference_as_percent_of_the_mean_size": 1.0, "mean_absolute_difference_in_changes_between_members_as_percent_of_their_mean_size": 25.9}, "CCSD(T) against ωB97M-V": {"on_each_member's_sign": {"agree": 4, "disagree": 0}, "on_each_pair's_order": {"agree": 5, "disagree": 0, "too_close_to_tell": 1}, "mean_difference": -0.035, "mean_absolute_difference_as_percent_of_the_mean_size": 0.3, "mean_absolute_difference_in_changes_between_members_as_percent_of_their_mean_size": 8.9}}}, {"quantity": "the threshold at 0 K of dissociative attachment, with the electron on what remains, in eV", "methods_and_checks": ["A threshold is the least energy that an electron has to bring for the parts at rest, with no barrier or resonance calculated, and a negative one means that the step gives out energy. Single points in PySCF, in a triple-zeta basis with diffuse functions (quadruple zeta for CCSD(T)), on ωB97X-D3(BJ) structures, with a shared spin–orbit shift and, unless the value is vertical, zero-point energy. A member may never have been made. Each ion has the lowest form that any start reached. Other isomers weren't searched for, and may lie lower. Thresholds of attachment aren't checked against measurements."], "members": [{"member": "e⁻ + NbF2Cl3 → NbFCl3⁻ + F", "note": "CCSD(T) is unsure, since its triples move it by 0.68 eV for this value.", "ωB97M-V": 2.23, "PBE0-D3(BJ)": 2.34, "r²SCAN-D4": 2.86, "B2GP-PLYP-D3(BJ)": 2.53, "CCSD(T)": 2.46}, {"member": "e⁻ + TaF2Cl3 → TaFCl3⁻ + F", "note": "In ωB97M-V, TaFCl3⁻ is a mixture of spins (⟨S²⟩ is 0.18, against 0.00 for a pure singlet), and no energy is corrected for that.", "ωB97M-V": 3.52, "PBE0-D3(BJ)": 3.7, "r²SCAN-D4": 3.97, "B2GP-PLYP-D3(BJ)": 3.77, "CCSD(T)": 3.55}, {"member": "e⁻ + MoF2Cl3 → MoFCl3⁻ + F", "note": "CCSD(T) is unsure, since its triples move it by 0.82 eV for this value.", "ωB97M-V": 0.65, "PBE0-D3(BJ)": 0.88, "r²SCAN-D4": 1.41, "B2GP-PLYP-D3(BJ)": 1.0, "CCSD(T)": 0.83}, {"member": "e⁻ + WF2Cl3 → WFCl3⁻ + F", "ωB97M-V": 2.21, "PBE0-D3(BJ)": 2.31, "r²SCAN-D4": 2.72, "B2GP-PLYP-D3(BJ)": 2.44, "CCSD(T)": 2.23}], "agreement": {"margin": 0.05, "all methods": {"on_each_member's_sign": {"agree": 4, "disagree": 0}, "on_each_pair's_order": {"agree": 5, "disagree": 0, "too_close_to_tell": 1}}, "PBE0-D3(BJ) against ωB97M-V": {"on_each_member's_sign": {"agree": 4, "disagree": 0}, "on_each_pair's_order": {"agree": 5, "disagree": 0, "too_close_to_tell": 1}, "mean_difference": 0.155, "mean_absolute_difference_as_percent_of_the_mean_size": 7.2, "mean_absolute_difference_in_changes_between_members_as_percent_of_their_mean_size": 5.3}, "r²SCAN-D4 against ωB97M-V": {"on_each_member's_sign": {"agree": 4, "disagree": 0}, "on_each_pair's_order": {"agree": 5, "disagree": 0, "too_close_to_tell": 1}, "mean_difference": 0.588, "mean_absolute_difference_as_percent_of_the_mean_size": 27.3, "mean_absolute_difference_in_changes_between_members_as_percent_of_their_mean_size": 12.2}, "B2GP-PLYP-D3(BJ) against ωB97M-V": {"on_each_member's_sign": {"agree": 4, "disagree": 0}, "on_each_pair's_order": {"agree": 5, "disagree": 0, "too_close_to_tell": 1}, "mean_difference": 0.282, "mean_absolute_difference_as_percent_of_the_mean_size": 13.1, "mean_absolute_difference_in_changes_between_members_as_percent_of_their_mean_size": 4.8}, "CCSD(T) against ωB97M-V": {"on_each_member's_sign": {"agree": 4, "disagree": 0}, "on_each_pair's_order": {"agree": 5, "disagree": 0, "too_close_to_tell": 1}, "mean_difference": 0.115, "mean_absolute_difference_as_percent_of_the_mean_size": 5.3, "mean_absolute_difference_in_changes_between_members_as_percent_of_their_mean_size": 9.0}}}]}